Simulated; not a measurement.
{"formula": "AgAlO2", "space_group": "R3m", "property": "piezoelectric response", "method": {"name": "r²SCAN, from the Berry phases and stresses of strained cells, the Born charges and the vibrations at Γ, at 0 K", "program": "dft", "known_error": "In our tests of r²SCAN on three crystals like wurtzite, d₃₃ was 2 to 20% from the measured one, and a soft crystal's coefficients, or those whose electrons' and atoms' parts largely cancel, can be much further off."}, "notes": ["The remaining notes are on the crystal's structure and ground state.", "r²SCAN puts Cu's and Ag's filled d levels too high, so such a compound's gap is typically 0.8 to 1.5 eV too narrow, and can close."], "structure": {"cell": {"a": 2.858, "c": 18.174}, "sites": [["Ag", "3a", 0, 0, 0], ["Al", "3a", 0, 0, 0.1627], ["O", "3a", 0, 0, 0.4405], ["O", "3a", 0, 0, 0.8809]], "relaxed_in": "r²SCAN", "starting_structure": "a calculated one from the Alexandria database"}, "values": {"largest_longitudinal_e_C_per_m2": null, "largest_longitudinal_d_pC_per_N": null, "largest_shear_d_pC_per_N": null, "size_of_hydrostatic_d_pC_per_N": null, "largest_longitudinal_g_mV_m_per_N": null, "largest_thickness_coupling_k2_percent": null, "largest_shear_thickness_coupling_k2_percent": null, "largest_clamped_film_e31f_C_per_m2": null, "largest_harvesting_figure_GPa": null, "e_C_per_m2": null, "d_pC_per_N": null}, "ground_state": {"method": "r²SCAN", "program": "dft", "energy_above_hull_meV_per_atom": 80, "magnetic_order": "none"}, "notes_on_the_results": {"notes": ["No reliable coefficients were found. A vibration at Γ is imaginary, at 59i cm⁻¹, so in r²SCAN the crystal would distort, unless zero-point motion or heat holds it. The response to a strain is given only at a minimum. That vibration's kinetic energy is 35% Ag, 35% O and 29% Al. Moving the atoms along the vibration at 59i cm⁻¹ would lower the space group to Cm, or further, depending on how its components are combined.", "The remaining notes are on the crystal's structure and ground state.", "The crystal lies 80 meV per atom above another structure of this formula, a measured one (COD 1509232) in space group P6_3/mmc."]}, "run_times": {"this_property": ["r²SCAN DFPT Γ-point phonons, permittivity and Born charges with their ground state (4 atoms, 432 k-points, further k-points of its own for the field's response): 59 s on 4 vCPUs (Intel Xeon)."]}}